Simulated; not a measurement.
{"formula": "Cs2TlSn2Br7", "space_group": "I4/mmm", "property": "orbital make-up of the electronic states", "method": {"name": "r²SCAN+rVV10, with Löwdin's projections of the states", "program": "our DFT code", "known_error": "In our tests on 61 crystals, our DFT code and VASP agreed within 0.05 eV on a centre and 1 point on a share nine times in ten, but another choice of orbitals often changes a share by 10 to 60% of itself, and typically moves a centre by 0.1 eV, or by 0.3 for an early metal's d and 0.7 for a metal's p."}, "notes": ["Our DFT code projects the states on free atoms' orbitals, made orthogonal by Löwdin's method, and our own script averages over energy, so counts and shares are approximate.", "A shell's centre is the mean energy of the middle 80% of its filled states, over all its element's atoms, and its marks are the means around their 10% and 90% points. Its count includes its share of the bonds, so a formally empty shell has one too.", "Energies are from the valence-band top, and states are counted down to −17 eV. A shell may have gaps between its marks, so its centre is a mean and needn't be a level. Weight in a distant band can pull a mark far out, and the centre too.", "The shares of the highest filled and the lowest empty state are means over any states that are degenerate with them. Those within 0.3 eV can differ, since a flatter band nearby can outweigh that state.", "The rest of the states lies in shells that aren't named, such as most elements' outer s, or in no orbital, as between the atoms. Most metals' empty p shells aren't projected on, so their neighbours' counts and shares take in part of that weight.", "The empty d shell of Cs isn't projected on, so the other atoms' shares take in part of that weight.", "These states are calculated without spin–orbit coupling, which would split Br 4p, Cs 5p, Sn 5p and Tl 6p.", "The remaining notes are on the crystal's structure and ground state.", "Without spin–orbit coupling, the gap in r²SCAN+rVV10 of a halide of Tl or Pb is typically about 10% too narrow.", "With spin–orbit coupling a gap in r²SCAN+rVV10 is usually too narrow, so it needn't be nearer the real one than the gap without."], "values": {"filled_shells": {"Cs 5p": {"electrons_per_atom": 6.0, "centre_eV": -9.07, "lower_mark_eV": -9.1, "upper_mark_eV": -9.0}, "Tl 6s": {"electrons_per_atom": 2.0, "centre_eV": -6.2, "lower_mark_eV": -6.4, "upper_mark_eV": -4.3}, "Tl 6p": {"electrons_per_atom": 0.6, "centre_eV": null, "lower_mark_eV": null, "upper_mark_eV": -3.1}, "Sn 5s": {"electrons_per_atom": 1.9, "centre_eV": -6.03, "lower_mark_eV": -9.5, "upper_mark_eV": -1.1}, "Sn 5p": {"electrons_per_atom": 1.6, "centre_eV": null, "lower_mark_eV": null, "upper_mark_eV": -2.5}, "Br 4p": {"electrons_per_atom": 5.5, "centre_eV": -3.41, "lower_mark_eV": -5.3, "upper_mark_eV": -2.5}}, "shares_within_0.3_eV_of_the_valence_band_top_percent": {"Br 4p": 52, "Sn 5s": 36, "Sn 5p": 9, "the rest": 3}, "shares_within_0.3_eV_of_the_conduction_band_bottom_percent": {"Sn 5p": 81, "Br 4p": 5, "the rest": 14}, "shares_of_the_highest_filled_state_percent": {"Br 4p": 55, "Sn 5s": 39, "Sn 5p": 4, "the rest": 2}, "shares_of_the_lowest_empty_state_percent": {"Sn 5p": 83, "Br 4p": 2, "the rest": 15}}, "structure": {"cell": {"a": 5.726, "c": 28.973}, "sites": [["Cs", "4e", 0, 0, 0.1776], ["Tl", "2a", 0, 0, 0], ["Sn", "4e", 0, 0, 0.4005], ["Br", "2b", 0, 0, 0.5], ["Br", "4e", 0, 0, 0.2998], ["Br", "8g", 0, 0.5, 0.0908]], "relaxed_in": "r²SCAN+rVV10", "starting_structure": "a calculated one from the Alexandria database"}, "ground_state": {"method": "r²SCAN+rVV10", "program": "our DFT code", "energy_above_hull_meV_per_atom": 60, "magnetic_order": "none"}, "notes_on_the_results": {"notes": ["Part of Tl 6p lies far down, among the s bands, which pull its lower mark down to −16.0 eV, and can pull its centre too, which comes out at −5.16 eV, so neither is given as a value.", "Part of Sn 5p lies far down, among the s bands, which pull its lower mark down to −15.8 eV, and can pull its centre too, which comes out at −6.01 eV, so neither is given as a value.", "The highest energy at which Cs 5p holds most of the states is −9.00 eV, and the next band begins 0.15 eV above that."]}, "run_times": {"this_property": ["Our DFT code, r²SCAN+rVV10 single point with density of states (12 atoms, 5×5×5 k-mesh, 10×10×10 k-mesh for the density of states): 43 s on 16 vCPUs (Intel Xeon)."]}}